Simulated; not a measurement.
{"formula": "CeTl2Sn", "space_group": "P4/mmm", "property": "optical response and colour of a metal", "method": {"name": "r²SCAN", "program": "dft", "known_error": "In our tests on 21 metals, its reflectance near 633 nm missed the measured one by 4 percentage points in the median, but by 19 to 28 in copper, TiN and AuAl₂, and in an earlier test by 38 in VN."}, "notes": ["The spectrum is that of independent particles, without local fields or spin–orbit coupling. The free electrons' damping isn't calculated, but taken as 0.1 eV. The transitions between bands are smeared by 0.1 eV, and their lifetimes, which would smooth peaks and dips, are left out.", "A reflectance is a flat surface's at normal incidence, and the colour is that of its mirror reflection in daylight. They and ε are means over polarisations. The film is free-standing and has that mean ε, and the sunlight is AM1.5G. The sphere is far smaller than the wavelength, and a value for a range is a mean over photon energy.", "The lowest plasmon is taken as the first energy at which ε₁ rises through zero with an ε₂ under 2, or under 5 if that zero is sharp. The strongest peak of energy loss can lie far higher. Over 8 eV ε₁ often grazes zero, so the plasmon can be many eV wide, and another zero could have counted. Its energy hasn't been tested against measurement.", "The remaining notes are on the crystal's structure and ground state.", "r²SCAN leaves the 4f electron of trivalent Ce at the Fermi level, which can make an insulator a metal. A partly filled 4f shell has several states in r²SCAN, and a calculation can end in one that is up to 0.1 eV per atom above the lowest.", "r²SCAN can give a metal moments that are too large, or that the real one lacks, and can choose the wrong order."], "caution": "Some of these results are doubtful; see the notes after them.", "values": {"unscreened_plasma_energy_of_free_electrons_eV": 4.94, "least_unscreened_plasma_energy_over_polarisations_eV": 4.69, "polarisation_of_plasmon_and_onset": "none, as they are those of the mean ε", "lowest_plasmon_eV": 11.45, "interband_onset_eV": null, "reflectance_percent": {"450 nm": 61, "550 nm": 67, "633 nm": 70, "650 nm": 70}, "permittivity_at_633_nm": {"ε1": -14, "ε2": 21}, "interband_ε2": {"0.5 eV": 97, "0.75 eV": 67, "1 eV": 45, "1.25 eV": 35, "1.5 eV": 29, "2 eV": 19, "3 eV": 11, "5 eV": 5.9}, "plasmonic_quality_−ε1/ε2_at_633_nm": 0.7, "colour_CIELAB": {"L*": 85, "a*": 0, "b*": 5, "C*": 5}, "sunlight_absorbed_by_an_opaque_piece_percent": 29, "daylight_through_a_10_nm_film_percent": 22, "width_of_hyperbolic_range_eV": 0.0, "absorption_of_a_small_sphere_in_water_um2_per_um3": {"400 to 700 nm": 16, "700 to 1350 nm": 3.6}, "mean_interband_ε2_from_800_to_2500_nm": 51}, "structure": {"cell": {"a": 4.743, "c": 4.91}, "sites": [["Ce", "1a", 0, 0, 0], ["Tl", "2e", 0, 0.5, 0.5], ["Sn", "1c", 0.5, 0.5, 0]], "relaxed_in": "r²SCAN", "starting_structure": "a calculated one from the Open Quantum Materials Database"}, "ground_state": {"method": "r²SCAN", "program": "dft", "energy_above_hull_meV_per_atom": 0, "magnetic_order": "antiferromagnetic"}, "notes_on_the_results": {"notes": ["The free electrons' plasma energy is 4.94 eV (4.9 across c and 5.1 along c). With the transitions between bands, the lowest plasmon lies at 11.45 eV, where the mean ε₁ rises through zero and ε₂, with the free electrons' part, is 0.45.", "The mean ε₂ of the transitions between bands is already over 1 at 0.3 eV, the lowest energy that is looked at, so no onset is given. A clear window, in which it stays under 1 just above the plasmon, is looked for only where the plasmon lies under 5 eV.", "At 633 nm, depending on the polarisation, it reflects 69% across c and 72% along c, a contrast of 3 points.", "The absorption of a small sphere of it in water has no strong, clear peak between 0.5 and 5 eV, but rises to 89 μm² per μm³ by 5 eV. The sphere's plasmon needs ε₁ near −3.5 and a small ε₂.", "These are the figures of the magnetic order that is given, and can change much with that order. The plasma energy and colour can be far off if the moments are false. Correlation, which makes the electrons of a narrow f band heavier, is left out, so the real plasma energies are probably lower. Its magnetic order, with its orbitals, has less symmetry than the structure, and so adds to any difference between polarisations. Domains, or warmth, would average that part out. r²SCAN misplaces the f levels of Ce, so the transitions from or to them are unreliable.", "The remaining notes are on the crystal's structure and ground state.", "In its magnetic order, a distortion strains the crystal by up to 0.9%, which is averaged out in the structure that is given."]}, "run_times": {"this_property": ["r²SCAN single point with independent-particle optics (8 atoms, 432 k-points, 85 empty bands, k·p interpolation between the k-points, spin-polarised): 24 min on 16 vCPUs (Intel Xeon)."]}}